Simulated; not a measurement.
{"formula": "Ba2CaWO6", "space_group": "I4/m", "property": "doping limits", "method": {"name": "r²SCAN supercells of the charged native defects, at one k-point, corrected for their size, and set against HSE06's band edges", "program": "VASP 6.6.1, with our DFT code for the band edges and the permittivity, and pydefect 0.10.1 for the correction", "known_error": "Where two crystals' limits differed by 0.75 eV or more, the one with the lower value had reached the higher measured carrier density in 26 of 26 p-type pairs, mostly against three oxides, and 36 of 47 n-type ones, and in wide gaps the limits can be too hopeful by 0.7 eV or more."}, "notes": ["The limits are from vacancies of Ba, Ca, W and O; the vacancy of a whole WO₆ ion; interstitial Ba, Ca, W and O; the antisites O on Ba, O on Ca, O on W, Ba on O, Ca on O, W on O, W on Ba, W on Ca and Ca on W. Net charges are in brackets, with any spin. With its electrons paired, each is taken at its usual charges, or, if it has none, at growing charges of both signs, up to one that is too great for it, and beyond 4 only as far as its ions' full charges lead. Unpaired electrons are tried where one of those states has a level for them. A listed state needn't be the defect's stable one anywhere in the gap, and at a high charge may include carriers that the host traps beside it. No molecular ion was calculated as an interstitial. The supercell has 60 atoms, and its images lie 10.3 Å apart. There, at one mean-value k-point, away from Γ, VASP relaxed 110 defect structures with PBEsol, and then, with r²SCAN, each defect's best at each charge that it held. A relaxation stops, often at its first step in the second functional, once it is predicted to gain under 4 meV more in the first or 8 meV in the second, and that gain is counted. One that runs out of steps may have up to 50 meV left. The size correction (after Kumagai and Oba) uses a static permittivity of 24 to 27 by axis.", "A limit is the Fermi level at which the first of these native defects costs nothing, and says nothing of whether a dopant dissolves or is shallow.", "The remaining notes are on the crystal's structure and ground state.", "In a wide-gap oxide of Ti, V, Nb, Ta, Mo or W, the gap in r²SCAN is typically 0 to 15% below the measured edge of absorption, by our tests."], "caution": "Some of these results are doubtful; see the notes after them.", "structure": {"cell": {"a": 5.928, "c": 8.44}, "sites": [["Ba", "4d", 0, 0.5, 0.25], ["Ca", "2a", 0, 0, 0], ["W", "2b", 0, 0, 0.5], ["O", "4e", 0, 0, 0.2716], ["O", "8h", 0.2442, 0.2998, 0]], "relaxed_in": "r²SCAN", "starting_structure": "a measured one from the Crystallography Open Database"}, "values": {"host_band_gap_eV": 4.33, "p_type_limit_above_valence_band_eV": 1.66, "n_type_limit_below_conduction_band_eV": -0.38, "growth_for_these_limits": "the best for each doping", "are_only_lower_bounds": true}, "ground_state": {"method": "r²SCAN", "program": "our DFT code", "energy_above_hull_meV_per_atom": 0, "magnetic_order": "none"}, "notes_on_the_results": {"notes": ["Aligned by the mean electrostatic potential, HSE06's valence-band top lies 0.72 eV below r²SCAN's, and its conduction-band bottom 0.35 eV above r²SCAN's, whose gap is 3.25 eV with the supercell's settings. These values leave out spin–orbit coupling, which narrows the ground state's gap by 0.02 eV. HSE06 can make a gap this wide too narrow, and both limits too hopeful. In our tests the limits were up to 0.7 eV too hopeful in main-group oxides and nitrides, and the gaps fell shortest in salts, while those of titanates and a tantalate were about right. The chemical potentials are bounded by the crystal's competing phases, calculated in our DFT code with r²SCAN at 0 K, and by O₂ at 1000 K and 1 bar, with free energies from CODATA and the NIST-JANAF tables. Any lower form of its own formula is ignored.", "p-type limit: 1.66 eV, counted from the valence-band top into the gap. With the Fermi level there, W on Ca (4+) costs nothing. This is in the growth that favours p-type doping most, with chemical potentials, counted from the elements at 0 K, of −4.42 eV for Ba, −5.34 eV for Ca, −9.96 eV for W and −1.10 eV for O, in equilibrium with O₂ gas at 1000 K and 1 bar, solid CaO from the Materials Project and solid BaO from the Materials Project.", "In that growth, with the Fermi level at the valence-band top, the formation energies, in the order in which the donors would pin it, are −6.63 eV for W on Ca (4+), −2.43 eV for the O vacancy (2+), −4.18 eV for the WO₆ vacancy (6+), −2.87 eV for the WO₆ vacancy (5+, spin 1/2), −0.54 eV for Ca on O (4+), −0.31 eV for W on Ba (4+), 0.09 eV for Ba on O (4+), 1.03 eV for interstitial W (6+), 4.01 eV for W on O (7+, spin 1/2), 2.88 eV for interstitial W (5+, spin 1/2), 1.25 eV for interstitial Ca (2+), 5.22 eV for W on O (8+), 4.14 eV for W on O (6+), 2.57 eV for Ca on O (3+, spin 1/2), 2.83 eV for W on Ba (3+, spin 1/2), 2.88 eV for O on W (3+, spin 1/2), 5.52 eV for W on O (5+, spin 1/2), 3.44 eV for Ba on O (3+, spin 1/2), 3.58 eV for interstitial Ba (3+, spin 1/2), 2.52 eV for O on Ca (2+), 3.40 eV for interstitial Ba (2+), 3.80 eV for O on W (2+), 7.74 eV for W on O (4+), 6.00 eV for Ca on O (2+), 3.23 eV for O on Ca (+, spin 1/2), 10.75 eV for W on O (3+, spin 1/2), 7.30 eV for Ba on O (2+), 4.81 eV for O on Ba (+, spin 1/2), 5.06 eV for interstitial Ca (+, spin 1/2), 5.85 eV for O on W (+, spin 1/2), 14.12 eV for W on O (2+), 9.99 eV for Ca on O (+, spin 1/2) and 17.70 eV for W on O (+, spin 1/2). Where a defect costs more at a greater charge, by these energies it never takes that charge with the Fermi level in the gap. For a lower form of Ba on O (4+), a lower form of W on O (6+) and a lower form of W on O (8+) there is only a rough estimate from PBEsol, by which each would pin the Fermi level later. W on Ca (4+) has 6 O at 1.93 to 1.97 Å, where Ca had 6 O at 2.29 Å.", "n-type limit: −0.38 eV, counted from the conduction-band bottom into the gap, and so inside the band. Only with the Fermi level there would the Ca vacancy (2−) cost nothing. In a gap this wide, the error in that edge leaves it open whether n-type doping is hindered. This is in the growth that favours n-type doping most, with chemical potentials, counted from the elements at 0 K, of −1.10 eV for Ba, −2.02 eV for Ca, 0.00 eV for W and −4.42 eV for O, in equilibrium with elemental W, solid CaO from the Materials Project and solid BaO from the Materials Project.", "In that growth, with the Fermi level at the conduction-band bottom, the formation energies, in the order in which the acceptors would pin it, are 0.76 eV for the Ca vacancy (2−), 2.12 eV for Ca on W (4−), 1.32 eV for the Ba vacancy (2−), 6.10 eV for the W vacancy (6−), 4.09 eV for O on Ba (4−), 2.50 eV for interstitial O (2−), 4.20 eV for Ca on W (3−, spin 1/2), 7.62 eV for the W vacancy (5−, spin 1/2), 5.18 eV for O on Ba (3−, spin 1/2), 11.57 eV for O on W (6−), 12.78 eV for O on W (5−, spin 1/2), 9.00 eV for W on O (3−, spin 1/2), 6.47 eV for O on Ba (2−), 6.71 eV for O on Ca (2−), 13.48 eV for O on W (4−), 3.90 eV for interstitial O (−, spin 1/2), 8.61 eV for W on O (2−), 14.57 eV for O on W (3−, spin 1/2), 16.44 eV for O on W (2−, spin 1), 8.45 eV for W on O (−, spin 1/2), 8.81 eV for O on Ca (−, spin 1/2) and 18.51 eV for O on W (−, spin 3/2). Where a defect costs more at a greater charge, by these energies it never takes that charge with the Fermi level in the gap. For O on Ca (4−) and O on W (8−) there is only a rough estimate from PBEsol, by which each would pin the Fermi level later. Around the Ca vacancy (2−), its 6 nearest O (at first 2.29 Å away) move about 0.05 Å outwards.", "O on Ba (2+), O on Ca (4+), O on Ca (3+), O on W (4+) and W on Ca (5+) are left out, since each doesn't hold that charge here, and takes electrons from the valence band or from distant atoms. The O vacancy (+), Ba on O (2−), Ba on O (−), Ca on O (2−), Ca on O (−) and W on O (4−) are left out, since each doesn't hold that charge here, and gives electrons to the conduction band or to distant atoms. Whether a defect holds a charge was tested only in PBEsol or r²SCAN, so a state that is left out might be held with the Fermi level between r²SCAN's band edge and HSE06's. The n-type limit lies beyond r²SCAN's own band edge, so such a state could pin the Fermi level sooner. A hole or an electron in a wide orbital that is made of a band's own states is taken to move with that band's edge from r²SCAN to HSE06. The formation energies above include that change, which is 0.72 eV for interstitial Ba (3+, spin 1/2), 1.44 eV for W on O (8+) and 0.35 eV for W on O (3−, spin 1/2).", "A self-trapped electron in the perfect crystal, which isn't counted here, costs nothing with the Fermi level 0.20 eV below the conduction-band bottom, so by this method it pins the Fermi level there first."]}, "run_times": {"this_property": ["Our DFT code, HSE06 single point with band energies (10 atoms, 4×4×4 k-mesh, bands at 1 k-point): 28 s on 16 vCPUs (AMD EPYC).", "Our DFT code, r²SCAN single point with band energies (10 atoms, 5×5×5 k-mesh, bands at 4 k-points): 5 s on 4 vCPUs (AMD EPYC).", "Our DFT code, r²SCAN DFPT Γ-point phonons, permittivity and Born charges with their ground state (10 atoms, 4×4×4 k-mesh, further k-points of its own for the field's response): 15 s on 16 vCPUs (AMD EPYC).", "pydefect, finite-size charge corrections, 168 runs: 1 to 4 s each on 4 vCPUs, summing to 6.5 min.", "Its runs, timed or not, include those on the perfect crystal, and any on an element, but not those behind its hull of competing phases."]}}